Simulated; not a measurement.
{"formula": "Pd3BiSb", "space_group": "C2/m", "property": "Mössbauer parameters", "of": {"nucleus": "121Sb"}, "method": {"name": "r²SCAN", "program": "dft", "known_error": "In our tests its isomer shifts missed 16 measured ones by 0.5 mm/s on average, and its quadrupole couplings missed 83 measured ones of various elements, three of them Sb's, by 10% in the median."}, "notes": ["The parameters are for atoms at rest. Velocities are for the γ ray of 37.13 keV. The coupling is eQVzz, for the ground level's tabulated quadrupole moment Q of −543 mb (Stone, IAEA, INDC(NDS)-0833, 2021).", "The isomer shift is against InSb, from the density at the nucleus by a straight line that is fitted to the measured shifts of 16 sites. In our tests that line put InSb itself at +0.47 mm/s, and not at zero. How well it ranks similar crystals hasn't been tested.", "Spin–orbit coupling is left out, which can move the gradients at and beside Bi and Sb. In our tests it moved some heavy elements' by next to nothing, and Bi's in Bi₂Se₃ by over half."], "structure": {"cell": {"a": 10.348, "b": 6.011, "c": 6.565, "beta": 106.45}, "sites": [["Pd", "4i", 0.0553, 0, 0.3152], ["Pd", "8j", 0.1872, 0.2556, 0.6756], ["Bi", "4i", 0.4396, 0, 0.7163], ["Sb", "4i", 0.17, 0, -0.0001]], "relaxed_in": "r²SCAN", "starting_structure": "a calculated one from the Alexandria database"}, "values": {"sites": {"Sb": {"isomer_shift_mm_per_s": 0.2, "quadrupole_coupling_mm_per_s": 7.65, "Vzz_1e21_V_per_m2": -17.5, "asymmetry": 0.06, "Vzz_axis": "at 40° to its shortest bond (to Pd)"}}}, "ground_state": {"method": "r²SCAN", "program": "dft", "energy_above_hull_meV_per_atom": 83, "magnetic_order": "none"}, "notes_on_the_results": {"notes": ["By Löwdin's projections, Sb's valence shell holds 1.64 s and 3.25 p electrons, of which the p orbital along the axis of Vzz holds 1.19 electrons, and the two across it 1.03 each on average. These counts move charge from anions to cations, so they compare only between sites with like neighbours, and to about 0.03 electron. In our tests an imbalance of under 0.2 electron followed the gradient poorly. In a few test crystals an s electron was worth about −19 mm/s of shift, and a p electron +1."]}, "run_times": {"this_property": ["r²SCAN single point with electric field gradients, 2 runs (10 atoms): 15 s (960 k-points) and 31 s (1,944 k-points) on 16 vCPUs (AMD EPYC).", "r²SCAN single point (10 atoms, 480 k-points): 12 s on 16 vCPUs (AMD EPYC).", "Together these used 15 vCPU-minutes."]}}